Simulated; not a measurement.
{"material": "amorphous SiO₂/largely crystalline HfO₂ with an oxide layer of 50% La and 50% Sr", "family": "dipole layers between amorphous silica and largely crystalline hafnia", "design": {"dopant": "La", "codopant": "Sr", "share": 50}, "added_cations_1e14_per_cm2": {"La": 3.63, "Sr": 3.63}, "method": "Learned potentials made this structure. NEP89 quenched the two films, and PET-MAD relaxed them, and then, with every mass set to 25 u, melted the middle of the stack at 5000 K, held it at 3200 K for 4.5 ps, cooled it to 1400 K in 9 ps and then to 100 K, and relaxed it. r²SCAN at 500 eV (PAW, Γ point, dipole correction) then relaxed it for up to 12 steps, towards 0.12 eV/Å. Atoms tagged 0 stayed where the potentials put them, and those tagged 2 moved as one body. The undoped stacks' and crystalline oxides' values were calculated beforehand in the DFT code, with the same PAW files. A threshold shift is the vacuum step of a blank, which is the same stack with a layer of HfO₂, less this stack's.", "check_against_measurements": "This method missed its check: for six elements, differences between mean shifts were 0.32 V off, where 0.25 was allowed and predicting no change gives 0.44. That supports a large change's direction, and not its size. The other quantities are unchecked. Measured with Sr alone, in other stacks: the most negative of five caps of unknown dose (Kirsch et al., Applied Physics Letters, 2008), whose shifts were 0.25 to 0.6 V in size (Sivasubramani et al., VLSI Symposium 2007).", "limits": "There is no silicon channel, gate metal or fixed charge, and the layer was put at the interface by hand. The potentials have no explicit long-range electrostatics. PET-MAD's energies favour large dipoles more than r²SCAN's do, so it probably exaggerates differences between layers. The slab's free faces can set its gap. The melt's height is fixed by an assumed volume for each oxide, which the added thickness mostly repeats.", "note": "This is one small glass. Its step scatters from glass to glass by 0.6 to 1.2 V, depending on the layer, so only the mean of many is a prediction. A state's shares are as the DFT code divides it among the atoms, and another division would give other shares.", "zero_of_the_shifts": "The blank only adds HfO₂ to HfO₂, which should shift nothing, yet its vacuum step lies 0.26 ± 0.05 V from that of the stack with no layer, for an unknown cause. So the zero of these shifts is unsure by about that much, and those from the blank were mostly more negative than the measured ones.", "threshold_shift_of_all_cells_V": {"mean": -0.976, "standard_error": 0.083, "cells": 127, "mean_from_the_stack_with_no_layer": -0.716}, "r2SCAN": {"vacuum_step_hafnia_less_silica_eV": 0.14, "slab_gap_eV": 3.472, "highest_filled_state_shares": {"O": 0.94, "Si": 0.04, "Hf": 0.0, "Sr": 0.01, "La": 0.01}, "lowest_empty_state_shares": {"O": 0.48, "Si": 0.02, "Hf": 0.06, "Sr": 0.09, "La": 0.34}, "threshold_shift_V": -1.506, "largest_force_left_eV_per_angstrom": 0.102, "dopants": {"La": {"effective_coordination_number": 4.7, "oxygen_bond_angstrom": 2.38, "share_of_its_oxygens_on_Si": 0.56, "share_of_its_oxygens_on_Hf": 0.61}, "Sr": {"effective_coordination_number": 4.86, "oxygen_bond_angstrom": 2.529, "share_of_its_oxygens_on_Si": 0.71, "share_of_its_oxygens_on_Hf": 0.38}}, "Si_O_Si_bridges": 40, "oxygens_on_one_Si": 15, "O_O_bonds": 0}, "structure_from_the_learned_potentials": {"cell_angstrom": [10.5, 10.5, 29.0], "elements": "O O O O O Si Si O Si Si Si Si O O O O O O Si O O O Si O Si Si O Si Si O O O O O O Si O O O O Si O O O O Si Si Si O O O Si Si Si O O O O O O O Si O O O Si O O Si Si O O Hf O O O Hf Hf O O O O Hf O O Hf O O Hf O Hf O O O Hf O O O O O Hf Hf O O O O O O O Hf O O O O O O O Hf Hf Hf Hf O O O O O Hf O O Hf Hf O O Hf Hf O O Hf Hf O Hf Hf O O Sr O O O O O Sr Sr O La La O La Sr O O O La", "tags": "000111011101001011000011101100111010001100010100101011000010011110001111122112112121112111222211122221122222211211121122211122222212112112111221111111111111111111", "positions_angstrom": [[0.65, 7.372, 8.459], [7.923, 1.244, 8.688], [8.606, 9.774, 5.675], [2.652, 0.085, 11.138], [3.941, 4.539, 10.961], [8.121, 6.619, 9.743], [7.054, 9.508, 6.118], [6.926, 6.648, 10.78], [8.493, 3.854, 9.206], [9.623, 3.056, 15.404], [3.577, 5.791, 7.05], [6.421, 7.021, 12.331], [9.646, 9.429, 7.983], [1.666, 3.479, 5.123], [8.974, 7.951, 9.966], [0.365, 2.667, 7.221], [0.056, 4.449, 11.82], [1.685, 3.634, 9.895], [6.63, 6.561, 6.853], [2.725, 1.775, 6.745], [2.504, 6.864, 6.451], [7.392, 6.573, 8.298], [0.679, 1.719, 13.355], [0.983, 0.093, 13.394], [8.222, 1.723, 10.22], [6.426, 0.661, 8.425], [5.692, 0.301, 9.792], [0.462, 3.245, 10.866], [10.016, 9.482, 6.415], [9.395, 3.806, 5.35], [9.672, 2.751, 9.832], [9.027, 5.284, 9.664], [2.231, 8.43, 12.762], [0.58, 0.2, 6.232], [8.263, 3.905, 15.534], [1.262, 1.297, 7.234], [8.175, 3.65, 7.663], [7.003, 2.709, 5.424], [7.388, 3.179, 10.194], [5.57, 2.905, 12.496], [0.353, 3.848, 6.074], [1.536, 0.612, 8.663], [5.041, 6.431, 7.142], [3.025, 8.972, 9.034], [3.737, 4.37, 6.304], [4.746, 4.264, 12.4], [5.783, 1.675, 5.733], [3.136, 2.977, 5.739], [8.206, 0.735, 11.407], [4.432, 2.27, 5.006], [7.503, 7.364, 13.404], [7.929, 3.869, 6.077], [2.636, 4.968, 10.051], [2.058, 9.988, 9.73], [6.676, 9.743, 7.691], [6.801, 7.912, 5.948], [5.627, 1.62, 7.368], [6.175, 0.134, 5.292], [9.766, 2.151, 14.019], [0.434, 5.36, 6.691], [0.163, 8.031, 5.998], [10.268, 8.518, 9.164], [0.604, 9.343, 10.242], [2.902, 6.04, 15.866], [5.599, 5.643, 12.699], [0.928, 6.899, 6.904], [2.892, 5.455, 8.482], [7.207, 5.324, 5.966], [2.401, 9.999, 12.666], [0.78, 5.925, 12.198], [0.637, 1.929, 11.737], [1.881, 2.431, 14.115], [6.013, 9.681, 15.455], [1.506, 0.154, 21.981], [10.25, 8.259, 23.991], [6.781, 6.609, 20.332], [6.838, 7.676, 18.477], [3.253, 1.571, 22.464], [3.176, 6.544, 20.159], [10.316, 1.296, 20.312], [6.755, 0.201, 23.936], [1.73, 5.654, 13.486], [10.251, 6.819, 22.468], [6.765, 9.368, 19.59], [0.282, 4.284, 15.436], [8.596, 5.216, 19.918], [5.002, 7.934, 22.177], [5.025, 1.333, 18.403], [1.539, 10.448, 19.812], [6.689, 1.315, 20.413], [5.003, 9.407, 23.566], [8.514, 5.406, 21.982], [3.252, 0.202, 23.937], [8.499, 7.932, 22.18], [6.809, 2.632, 18.864], [5.238, 3.842, 18.22], [10.095, 2.118, 16.61], [6.749, 8.26, 23.994], [5.002, 2.685, 22.174], [6.754, 5.45, 23.936], [5.003, 4.157, 23.565], [3.288, 2.726, 18.477], [1.706, 1.148, 18.25], [10.255, 5.45, 23.941], [3.253, 5.452, 23.939], [3.253, 8.262, 23.992], [8.514, 0.154, 21.982], [1.505, 5.404, 21.982], [10.255, 0.2, 23.939], [1.368, 5.27, 19.799], [7.132, 8.714, 16.804], [8.503, 2.683, 22.179], [0.975, 6.337, 18.003], [10.228, 6.484, 20.411], [4.226, 8.732, 15.705], [1.502, 7.932, 22.181], [6.913, 10.036, 13.754], [2.321, 4.272, 15.076], [3.251, 6.822, 22.466], [6.75, 6.821, 22.468], [1.503, 9.407, 23.567], [3.272, 1.311, 20.354], [8.398, 6.466, 18.225], [3.317, 4.083, 19.945], [5.007, 0.158, 21.981], [10.255, 3.01, 23.988], [8.503, 9.406, 23.566], [6.751, 3.011, 23.99], [1.506, 2.682, 22.177], [1.505, 4.156, 23.566], [8.645, 10.396, 19.883], [3.255, 3.01, 23.991], [8.4, 1.224, 18.493], [5.012, 5.247, 19.827], [6.752, 1.573, 22.466], [10.236, 3.996, 20.127], [3.679, 0.051, 13.475], [8.506, 4.156, 23.566], [4.925, 0.054, 19.88], [10.323, 9.422, 19.407], [10.249, 2.534, 18.587], [10.254, 1.569, 22.465], [5.004, 5.407, 21.98], [6.777, 4.073, 20.241], [9.124, 9.074, 12.701], [3.304, 3.079, 16.423], [5.467, 1.007, 15.692], [5.278, 8.152, 12.042], [1.824, 6.089, 10.877], [1.431, 3.711, 18.347], [2.986, 0.758, 15.706], [5.113, 8.355, 9.568], [3.934, 4.315, 13.82], [3.646, 7.162, 13.885], [9.737, 6.01, 16.485], [10.188, 7.019, 12.401], [5.645, 0.585, 12.227], [5.808, 3.339, 15.371], [3.295, 9.418, 19.276], [8.515, 3.767, 18.351], [5.166, 6.642, 18.242], [3.05, 7.453, 17.732]]}, "structure_after_r2SCAN": {"cell_angstrom": [10.5, 10.5, 29.0], "elements": "O O O O O Si Si O Si Si Si Si O O O O O O Si O O O Si O Si Si O Si Si O O O O O O Si O O O O Si O O O O Si Si Si O O O Si Si Si O O O O O O O Si O O O Si O O Si Si O O Hf O O O Hf Hf O O O O Hf O O Hf O O Hf O Hf O O O Hf O O O O O Hf Hf O O O O O O O Hf O O O O O O O Hf Hf Hf Hf O O O O O Hf O O Hf Hf O O Hf Hf O O Hf Hf O Hf Hf O O Sr O O O O O Sr Sr O La La O La Sr O O O La", "tags": "000111011101001011000011101100111010001100010100101011000010011110001111122112112121112111222211122221122222211211121122211122222212112112111221111111111111111111", "positions_angstrom": [[0.65, 7.372, 8.459], [7.923, 1.244, 8.688], [8.606, 9.774, 5.675], [2.638, 0.107, 11.115], [3.994, 4.594, 10.904], [8.118, 6.63, 9.751], [7.054, 9.508, 6.118], [6.922, 6.616, 10.782], [8.499, 3.881, 9.202], [9.501, 3.096, 15.268], [3.577, 5.791, 7.05], [6.44, 7.011, 12.341], [9.646, 9.429, 7.983], [1.666, 3.479, 5.123], [8.915, 7.999, 9.913], [0.365, 2.667, 7.221], [0.048, 4.462, 11.768], [1.718, 3.631, 9.885], [6.63, 6.561, 6.853], [2.725, 1.775, 6.745], [2.504, 6.864, 6.451], [7.392, 6.573, 8.298], [0.623, 1.744, 13.296], [0.942, 0.122, 13.361], [8.232, 1.743, 10.207], [6.426, 0.661, 8.425], [5.685, 0.313, 9.79], [0.469, 3.257, 10.827], [10.016, 9.482, 6.415], [9.395, 3.806, 5.35], [9.678, 2.773, 9.793], [9.044, 5.311, 9.636], [2.174, 8.465, 12.718], [0.58, 0.2, 6.232], [8.125, 3.909, 15.365], [1.262, 1.297, 7.234], [8.175, 3.65, 7.663], [7.003, 2.709, 5.424], [7.396, 3.196, 10.182], [5.528, 2.957, 12.515], [0.353, 3.848, 6.074], [1.536, 0.612, 8.663], [5.041, 6.431, 7.142], [3.019, 8.968, 9.03], [3.737, 4.37, 6.304], [4.719, 4.317, 12.378], [5.783, 1.675, 5.733], [3.136, 2.977, 5.739], [8.207, 0.766, 11.4], [4.432, 2.27, 5.006], [7.551, 7.348, 13.384], [7.929, 3.869, 6.077], [2.652, 4.974, 10.04], [2.05, 9.985, 9.725], [6.676, 9.743, 7.691], [6.801, 7.912, 5.948], [5.627, 1.62, 7.368], [6.175, 0.134, 5.292], [9.686, 2.176, 13.894], [0.434, 5.36, 6.691], [0.163, 8.031, 5.998], [10.255, 8.515, 9.165], [0.595, 9.348, 10.23], [2.863, 6.072, 15.795], [5.614, 5.65, 12.745], [0.928, 6.899, 6.904], [2.892, 5.455, 8.482], [7.207, 5.324, 5.966], [2.362, 10.031, 12.641], [0.725, 5.968, 12.116], [0.627, 1.929, 11.674], [1.811, 2.48, 14.048], [5.959, 9.74, 15.383], [1.381, 0.257, 21.845], [10.125, 8.362, 23.855], [6.658, 6.713, 20.204], [6.728, 7.767, 18.379], [3.128, 1.674, 22.328], [3.062, 6.645, 20.004], [10.198, 1.403, 20.177], [6.629, 0.304, 23.8], [1.579, 5.763, 13.476], [10.126, 6.922, 22.331], [6.636, 9.475, 19.456], [0.155, 4.323, 15.308], [8.485, 5.306, 19.796], [4.876, 8.037, 22.041], [4.9, 1.411, 18.252], [1.407, 10.55, 19.69], [6.558, 1.42, 20.27], [4.877, 9.51, 23.43], [8.388, 5.508, 21.845], [3.127, 0.305, 23.801], [8.374, 8.034, 22.043], [6.694, 2.738, 18.737], [5.11, 3.935, 18.102], [9.962, 2.168, 16.483], [6.623, 8.363, 23.858], [4.877, 2.788, 22.038], [6.629, 5.553, 23.8], [4.878, 4.26, 23.428], [3.161, 2.812, 18.392], [1.576, 1.244, 18.118], [10.13, 5.554, 23.805], [3.128, 5.555, 23.803], [3.128, 8.364, 23.856], [8.388, 0.257, 21.845], [1.38, 5.507, 21.846], [10.13, 0.302, 23.803], [1.248, 5.368, 19.668], [7.086, 8.804, 16.714], [8.378, 2.786, 22.043], [0.872, 6.429, 17.875], [10.104, 6.579, 20.268], [4.176, 8.783, 15.648], [1.377, 8.035, 22.044], [6.876, 10.001, 13.677], [2.201, 4.328, 15.022], [3.126, 6.925, 22.33], [6.625, 6.924, 22.331], [1.378, 9.51, 23.43], [3.148, 1.424, 20.21], [8.273, 6.558, 18.119], [3.199, 4.183, 19.833], [4.882, 0.261, 21.845], [10.129, 3.113, 23.852], [8.378, 9.509, 23.43], [6.626, 3.114, 23.854], [1.38, 2.785, 22.041], [1.38, 4.259, 23.43], [8.516, 10.504, 19.754], [3.13, 3.113, 23.854], [8.278, 1.332, 18.368], [4.893, 5.342, 19.697], [6.627, 1.676, 22.329], [10.123, 4.086, 19.985], [3.638, 0.086, 13.444], [8.381, 4.259, 23.43], [4.811, 0.153, 19.748], [10.194, 9.54, 19.281], [10.137, 2.624, 18.453], [10.129, 1.672, 22.328], [4.879, 5.51, 21.844], [6.661, 4.17, 20.107], [9.096, 9.126, 12.658], [3.215, 3.13, 16.314], [5.417, 1.074, 15.533], [5.286, 8.126, 12.036], [1.847, 6.092, 10.861], [1.319, 3.812, 18.204], [2.938, 0.811, 15.677], [5.1, 8.36, 9.61], [3.788, 4.409, 13.71], [3.588, 7.173, 13.841], [9.614, 6.062, 16.404], [10.122, 7.068, 12.127], [5.623, 0.659, 12.242], [5.69, 3.431, 15.326], [3.171, 9.533, 19.142], [8.412, 3.88, 18.202], [5.074, 6.733, 18.108], [2.955, 7.558, 17.638]]}, "run_times": ["melt and quench of 2 cells with the learned potential PET-MAD, 64 runs (162 atoms): 2,197 to 5,242 s each on 4 vCPUs (AMD EPYC, Intel Xeon).", "r²SCAN relaxation, 128 runs (162 atoms): 117 to 1,333 s each on 16 vCPUs (AMD EPYC, Intel Xeon).", "HSE06 single point, 4 runs (162 atoms): 443 to 691 s each on 16 vCPUs (AMD EPYC)."]}